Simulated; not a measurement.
{"formula": "Pd3Pb", "space_group": "Pm-3m", "property": "relaxed structure and ground state", "method": {"name": "r²SCAN", "program": "dft", "spin_orbit_shift_from": {"band gap": "r²SCAN+SOC", "formation energy": "r²SCAN+SOC"}, "in_general": "The crystal is relaxed with density functional theory in a plane-wave PAW code, using r²SCAN, a meta-GGA functional, with spin. DFT starts from a learned potential's guess (PET-MAD or PET-OMat) where that lies near the starting structure, and from the starting structure too where the guess goes far. A few collinear magnetic orders are tried wherever a moment survives, and the relaxation keeps the starting symmetry unless such an order lowers it. All this is at 0 K, for perfectly ordered crystals, without zero-point energy, spin–orbit coupling, a Hubbard U or long-range dispersion forces."}, "structure": {"cell": {"a": 4.071}, "sites": [["Pd", "3c", 0, 0.5, 0.5], ["Pb", "1a", 0, 0, 0]], "relaxed_in": "r²SCAN", "starting_structure": "a measured one from the Crystallography Open Database", "before_relaxation": {"space_group": "Pm-3m", "cell": {"a": 4.014}, "sites": [["Pd", "3c", 0, 0.5, 0.5], ["Pb", "1a", 0, 0, 0]]}}, "values": {"volume_Å3_per_atom": 16.87, "density_g_per_cm3": 12.96, "formation_energy_eV_per_atom": -0.317, "cohesive_energy_eV_per_atom": 4.1, "band_gap_eV": 0.0, "formation_energy_with_spin_orbit_eV_per_atom": -0.293, "band_gap_with_spin_orbit_eV": 0.0, "magnetic_order": "none"}, "measured": ["Measured at an unlisted temperature: a = 4.014 Å (Zeitschrift für Metallkunde 37, 137, 1946; COD 1538795). Cells that old were often given in kX units, and so may be 0.2% too short. The relaxed volume is 4.3% larger."], "notes_on_the_results": {"notes": ["Relaxed Pd₃Pb: space group Pm-3m, 4 atoms in the primitive cell, 16.87 Å³ per atom, 12.96 g/cm³", "Neighbours: Pd has 8 Pd at 2.88 Å and 4 Pb at 2.88 Å [cuboctahedron]. Pb has 12 Pd at 2.88 Å [cuboctahedron].", "Formation energy: −0.317 eV per atom, from fcc Pd (space group Fm-3m, ferromagnetic in r²SCAN, unlike the real metal; the moments lower it by about 10 meV per atom) and fcc Pb (space group Fm-3m).", "Magnetism: no moments. No lower state came from starting with parallel spins.", "Band gap (r²SCAN): none, as the valence and conduction bands overlap, by at least 0.63 eV. The density of states at the Fermi level, averaged over about 0.1 eV, is 0.17 per eV per atom.", "Band gap in r²SCAN, with spin–orbit coupling: none, as the valence and conduction bands overlap by at least 0.53 eV. Without it there is none, as they overlap by at least 0.63 eV. The two overlaps come from different k-points, so a change in them needn't all be the coupling's. The coupling lowers the density of states at the Fermi level by 0.02 per eV per atom, to 0.15.", "In r²SCAN the coupling raises the formation energy by 0.024 eV per atom, to −0.293."]}, "run_times": {"this_calculation": ["r²SCAN single point, 4 runs (4 atoms): from 2 s (500 k-points, light settings) to 3 s (500 k-points, spin-polarised, light settings) on 4 vCPUs (AMD EPYC), summing to 11 s.", "r²SCAN relaxation, 2 runs (4 atoms): 9 s (9×9×9 k-mesh, 5 steps) and 9 s (3,456 k-points, 2 steps) on 4 vCPUs (AMD EPYC).", "r²SCAN single point with band energies, 3 runs (4 atoms, 686 k-points): from 3 s (bands at 17 k-points) to 8 s (bands at 385 k-points) on 4 vCPUs (AMD EPYC), summing to 16 s.", "r²SCAN single point with density of states (4 atoms, 2,048 k-points): 4 s on 4 vCPUs (AMD EPYC).", "r²SCAN+SOC single point with density of states (4 atoms, 2,048 k-points): 10 s on 16 vCPUs (AMD EPYC).", "r²SCAN+SOC single point with band energies (4 atoms, 2,048 k-points, bands at 8 k-points): 11 s on 4 vCPUs (AMD EPYC).", "Together these used 6.7 vCPU-minutes."]}}